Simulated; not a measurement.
{"formula": "Zr3Co2Ir", "space_group": "Cmmm", "property": "electric field gradients and quadrupole couplings", "method": {"name": "r²SCAN", "program": "dft", "known_error": "These runs use the DFT code's usual PAW data, as the ground state did."}, "notes": ["The gradients are for atoms at rest. Vzz is the tensor's principal value of largest size. A coupling is the size of eQVzz/h, for the isotope's tabulated quadrupole moment Q (Stone, IAEA, INDC(NDS)-0833, 2021). A site's number counts its element's sites in the structure's order.", "Spin–orbit coupling is left out, which can move the gradients at and beside Ir. In our tests it moved some heavy elements' by next to nothing, and Bi's in Bi₂Se₃ by over half.", "The gradients are those of the magnetic state, whose order, uneven filling of the orbitals or slight distortion can give a site a gradient or an asymmetry that the structure's symmetry forbids. Where it makes a site's atoms differ, the largest is given. An NQR line leaves out the hyperfine field of that order, which would split it.", "The remaining notes are on the crystal's structure and ground state.", "r²SCAN can give a metal moments that are too large, or that the real one lacks, and can choose the wrong order."], "caution": "Some of these results are doubtful; see the notes after them.", "values": {"sites": {"Zr1": {"Vzz_1e21_V_per_m2": 3.66, "asymmetry": 0.64, "isotope": "91Zr", "quadrupole_coupling_size_MHz": 15.6, "highest_NQR_line_MHz": 4.38}, "Zr2": {"Vzz_1e21_V_per_m2": 1.89, "asymmetry": 0.75, "isotope": "91Zr", "quadrupole_coupling_size_MHz": 8.06, "highest_NQR_line_MHz": 2.22}, "Co": {"Vzz_1e21_V_per_m2": -0.77, "asymmetry": 0.13, "isotope": "59Co", "quadrupole_coupling_size_MHz": 7.83, "highest_NQR_line_MHz": 1.67}, "Ir": {"Vzz_1e21_V_per_m2": 15.6, "asymmetry": 0.29, "Vzz_axis": "along c", "isotope": "191Ir", "quadrupole_coupling_size_MHz": 308, "highest_NQR_line_MHz": 156}}}, "structure": {"cell": {"a": 4.566, "b": 13.727, "c": 3.265}, "sites": [["Zr", "2a", 0, 0, 0], ["Zr", "4i", 0, 0.3302, 0], ["Co", "4j", 0, 0.1661, 0.5], ["Ir", "2c", 0.5, 0, 0.5]], "relaxed_in": "r²SCAN", "starting_structure": "a calculated one from the Alexandria database"}, "ground_state": {"method": "r²SCAN", "program": "dft", "energy_above_hull_meV_per_atom": 0, "magnetic_order": "ferromagnetic"}, "notes_on_the_results": {"notes": ["By Löwdin's projections in the DFT code, Ir's d orbitals hold 7.99 electrons, and dxy + dx²−y² − (dxz + dyz)/2 − dz² is −0.04, with z along the axis of Vzz. These counts move charge from anions to cations, so they compare only between sites with like neighbours, and to about 0.03 electron. A positive imbalance makes Vzz more positive, but uneven p orbitals, which aren't counted, often outweigh it.", "The gradient at Ir is less sure than the known error says.", "At Zr1, Zr2 and Co, a coarser mesh of k-points may change the gradient by up to a quarter, or by 0.04 × 10²¹ V/m² where it is small."]}, "run_times": {"this_property": ["r²SCAN single point with electric field gradients (6 atoms, 3,900 k-points, spin-polarised): 2.1 min on 16 vCPUs (Intel Xeon).", "r²SCAN single point with electric field gradients on a coarser k-mesh as a check (6 atoms, 1,800 k-points, spin-polarised): 3.9 min on 4 vCPUs (Intel Xeon).", "r²SCAN single point (6 atoms, 864 k-points, spin-polarised): 86 s on 4 vCPUs (AMD EPYC).", "Together these used 55 vCPU-minutes."]}}